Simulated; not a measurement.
{"what": "The passage of one Cr atom through monolayer h-BN with a 21.8° tilt boundary of pentagons and heptagons, with N–N bonds.", "series": ["Metals through monolayer h-BN with a 21.8° tilt boundary of pentagons and heptagons, with N–N bonds (the metal changes)", "Cr through openings in monolayer h-BN (the opening changes)"], "method": "Plane-wave PAW DFT in our DFT code, with a smooth cutoff about 510 eV, Gaussian smearing of 0.01 eV, a dipole correction and a search for lower electronic states at each minimum and top. Structures, and every value that names no other method, are from r²SCAN+rVV10 on Γ alone, at its own lattice constant. The values of HSE06+rVV10, rev-vdW-DF2, RPBE are single points at those structures, and not their own minima or saddles. HSE06's rVV10 has our DFT code's own fitted damping. RPBE has no dispersion. The periodic cell is neutral, with one guest, and the sheet free-standing, with no substrate, metal film or field. Energies are static, with no zero-point or thermal terms, and with collinear spin and no spin–orbit coupling.", "search": "The learned potential PET-MAD-S 1.6 proposed the structures: it dropped the atom on up to ten spots of each face (or of one, where they're alike) and put it at 16 random places in the sheet, all within 2.3 Å of the defect's middle, and relaxed 11 ways through, of which 3 had their minima relaxed in DFT. The minima and tops given here were then relaxed in r²SCAN+rVV10, with every atom free and the cell fixed, the tops by a climbing elastic band. The atom was also dropped into the widest channel in r²SCAN+rVV10 itself. The path is the lowest over all those hops, which may be joined through copies by symmetry. Hops that looked far lower than the highest weren't climbed. No path was tried on which the atom stays behind in place of one of the sheet's, so a lower route may exist.", "lab_check": "The barriers are unchecked, as we found no measured one for a metal's passage through a known opening. Against related measurements, mostly on supported sheets or bulk crystals, r²SCAN+rVV10 missed two of our marks. Taking a top under the free atom's energy plus 0.3 eV as passable, it gave 4 of 5 reported outcomes (3 of them inferred with DFT's help), but not the only one that was blocked, Au at bilayer silica. For K on graphene it gave a binding 46% (0.46 eV) stronger, and a height just over 7% lower, than those on graphite, against marks of 25% and 7%. It met our marks on 6 bond lengths in graphene's holes (1.2% off on average; 4 are EXAFS fits of N-doped carbon powders) and on adatoms' sites and magnetism (5 of 6 right, but not Co's site).", "known_errors": "The search can miss a lower path or minimum. A second one, with other random starts and twice the effort, moved 5 of 58 random cases' barriers by over 0.1 eV: one down by 0.4 eV (53%), and four up by 8 to 14%. Another learned potential led DFT to a barrier over 0.1 eV lower in 2 of 27 (by 4 to 5%), and to such a deeper minimum in 1 of 28 (by 7% of its binding). Cells about twice as large moved 10 barriers by 0.05 eV on average (1.5% of their mean, but 45% of the smallest), and their binding energies by up to 7%, though the cases that depend most on the k-mesh weren't among them. In 4 cases VASP, on the same structures, differed by up to 0.02 eV in the barrier (at most 8%) and up to 0.13 eV in the binding energy (29% of that one).", "definitions": "A minimum counts if the guest has pulled none of the sheet's atoms from its place and lies within 3.1 Å of the defect's axis, or else only where no other was found. A landing is the lowest such one that an atom dropped from that side relaxed into, which can lie within the sheet, or at which the proposed paths stopped at over 0.5 Å from the middle on that side, if the way from there has the same top. A barrier is the path's top over that landing, so it leaves out the energy to get away again afterwards. The binding energy is the free atom's and the empty sheet's, less that of the deepest minimum that counts, which needn't lie on the path. A height is over the sheet's middle plane, as that lies about the atom. The solid metal is antiferromagnetic bcc Cr.", "empty_sheet": {"cell": "B48N48", "unstrained_lattice_constant_A": 2.499, "faces_are_alike": false, "widest_straight_channel_radius_to_the_nuclei_A": 1.58, "buckling_A": 2.12, "cell_moment_muB": {"r²SCAN+rVV10": 0.0, "HSE06+rVV10": 0.0, "rev-vdW-DF2": 0.0, "RPBE": 0.0}, "highest_filled_and_lowest_empty_level_from_the_upper_vacuum_eV": {"r²SCAN+rVV10": [-5.38, -2.06], "HSE06+rVV10": [-5.95, -1.81]}, "about": "The cell holds two opposed boundaries, 9.7 Å apart, and its sides were relaxed before the guest came. The second has the other element's like bonds, and the levels can be its."}, "free_atom_moment_muB": {"r²SCAN+rVV10": 6.0, "HSE06+rVV10": 6.0, "rev-vdW-DF2": 6.0, "RPBE": 6.0}, "outcome": "A trap lies on the path, out of which the atom has to climb about 2.0 eV in r²SCAN+rVV10, more than the barrier from above. On the way from below the atom meets a trap, out of which it has to climb about 2.6 eV in r²SCAN+rVV10, more than the barrier from that side.", "energies": {"barrier_from_above_eV": {"r²SCAN+rVV10": 1.1, "HSE06+rVV10": 1.45, "rev-vdW-DF2": 1.07, "RPBE": 1.16}, "barrier_from_below_eV": {"r²SCAN+rVV10": 1.08, "HSE06+rVV10": 1.43, "rev-vdW-DF2": 1.05, "RPBE": 1.19}, "binding_energy_eV": {"r²SCAN+rVV10": 1.75, "HSE06+rVV10": 1.32, "rev-vdW-DF2": 1.9, "RPBE": 1.68}, "top_over_the_free_atom_eV": {"r²SCAN+rVV10": 0.8, "HSE06+rVV10": 1.24, "rev-vdW-DF2": 0.79, "RPBE": 1.28}, "top_over_the_deepest_minimum_eV": {"r²SCAN+rVV10": 2.55, "HSE06+rVV10": 2.56, "rev-vdW-DF2": 2.68, "RPBE": 2.96}, "deepest_minimum_over_the_solid_metal_eV": {"r²SCAN+rVV10": 2.0}, "top_over_the_solid_metal_eV": {"r²SCAN+rVV10": 4.55}, "deepest_minimum_over_an_adatom_on_the_perfect_sheet_eV": {"r²SCAN+rVV10": -1.49, "HSE06+rVV10": -1.13, "rev-vdW-DF2": -1.65, "RPBE": -1.82}, "top_over_an_adatom_on_the_perfect_sheet_eV": {"r²SCAN+rVV10": 1.06, "HSE06+rVV10": 1.43, "rev-vdW-DF2": 1.03, "RPBE": 1.14}}, "agreement": {"barrier_from_above": "The 4 functionals span 0.38 eV (35% of r²SCAN+rVV10's value), and agree on the sign.", "binding_energy": "The 4 functionals span 0.58 eV (33% of r²SCAN+rVV10's value), and agree on the sign.", "top_over_the_free_atom": "The 4 functionals span 0.49 eV (61% of r²SCAN+rVV10's value), and agree on the sign."}, "landing_from_above": {"height_A": 2.59, "nearest_neighbours_A": {"N": [2.56], "B": [2.9]}, "guest_hirshfeld_moment_muB": 5.62, "guest_bader_charge_e": 0.11, "largest_move_of_a_sheet_atom_A": 0.06, "cell_moment_muB": {"r²SCAN+rVV10": 6.0, "HSE06+rVV10": 6.0, "rev-vdW-DF2": 6.0, "RPBE": 6.0}, "highest_filled_and_lowest_empty_level_from_the_upper_vacuum_eV": {"r²SCAN+rVV10": [-3.69, -2.24], "HSE06+rVV10": [-4.03, -2.0]}}, "landing_from_below": {"height_A": -2.62, "nearest_neighbours_A": {"N": [2.54], "B": [2.63]}, "guest_hirshfeld_moment_muB": 5.61, "guest_bader_charge_e": 0.13, "largest_move_of_a_sheet_atom_A": 0.05, "cell_moment_muB": {"r²SCAN+rVV10": 6.0, "HSE06+rVV10": 6.0, "rev-vdW-DF2": 6.0, "RPBE": 6.0}, "highest_filled_and_lowest_empty_level_from_the_upper_vacuum_eV": {"r²SCAN+rVV10": [-3.5, -2.05], "HSE06+rVV10": [-3.76, -1.81]}}, "deepest_minimum": {"height_A": -1.91, "nearest_neighbours_A": {"N": [1.85, 1.85]}, "guest_hirshfeld_moment_muB": 3.85, "guest_bader_charge_e": 1.1, "sheet_bonds_opened": ["N–N from 1.43 to 2.56 Å"], "largest_move_of_a_sheet_atom_A": 1.16, "cell_moment_muB": {"r²SCAN+rVV10": 4.0, "HSE06+rVV10": 4.0, "rev-vdW-DF2": 4.0, "RPBE": 4.0}, "highest_filled_and_lowest_empty_level_from_the_upper_vacuum_eV": {"r²SCAN+rVV10": [-4.99, -3.06], "HSE06+rVV10": [-5.91, -2.93]}}, "top_of_the_path": {"height_A": 2.1, "nearest_neighbours_A": {"N": [2.03]}, "guest_hirshfeld_moment_muB": 5.03, "guest_bader_charge_e": 0.47, "largest_move_of_a_sheet_atom_A": 0.72, "cell_moment_muB": {"r²SCAN+rVV10": 6.0, "HSE06+rVV10": 6.0, "rev-vdW-DF2": 6.0, "RPBE": 6.0}, "highest_filled_and_lowest_empty_level_from_the_upper_vacuum_eV": {"r²SCAN+rVV10": [-3.76, -3.06], "HSE06+rVV10": [-3.87, -2.65]}, "energy_of_bending_the_sheet_alone_eV": 1.68}, "path": {"about": "From above to below, in r²SCAN+rVV10. Energies count from the landing from above, and the images' include the smearing's entropy.", "steps": [{"minimum_eV": 0.0, "height_A": 2.59, "nearest_neighbours_A": {"N": [2.56], "B": [2.9]}}, {"hop": "climbed", "top_eV": 1.1, "images_height_A": [2.59, 2.1, 1.33, 1.44, 1.44, 1.31, 0.66, -0.7, -1.91], "images_eV": [0.0, 1.1, -0.34, -0.3, -0.3, -0.34, 0.88, 0.52, -1.45], "images_cell_moment_muB": [6.0, 6.0, 4.0, 4.0, 4.0, 4.0, 2.0, 2.0, 4.0], "its_dips_relaxed": [{"minimum_eV": -0.34, "height_A": 1.32, "nearest_neighbours_A": {"N": [1.86, 1.95, 2.27], "B": [2.26]}}, {"minimum_eV": -0.34, "height_A": 1.33, "nearest_neighbours_A": {"N": [1.86, 1.95, 2.27], "B": [2.26]}}]}, {"minimum_eV": -1.45, "height_A": -1.91, "nearest_neighbours_A": {"N": [1.85, 1.85]}}, {"hop": "climbed", "top_eV": 0.55, "images_height_A": [-1.91, -1.92, -2.25, -2.65, -2.66, -2.71, -2.69, -2.73, -2.7], "images_eV": [-1.45, -1.3, 0.55, 0.04, 0.04, 0.06, 0.04, 0.05, 0.03], "images_cell_moment_muB": [4.0, 4.0, 6.0, 6.0, 6.0, 6.0, 6.0, 6.0, 6.0]}, {"minimum_eV": 0.03, "height_A": -2.7, "nearest_neighbours_A": {"N": [2.59], "B": [2.94]}}, {"hop": "climbed", "top_eV": 0.06, "images_height_A": [-2.7, -2.73, -2.74, -2.75, -2.79, -2.67, -2.6, -2.56, -2.62], "images_eV": [0.03, 0.05, 0.05, 0.04, 0.06, 0.04, 0.03, 0.02, 0.02], "images_cell_moment_muB": [6.0, 6.0, 6.0, 6.0, 6.0, 6.0, 6.0, 6.0, 6.0]}, {"minimum_eV": 0.02, "height_A": -2.62, "nearest_neighbours_A": {"N": [2.54], "B": [2.63]}}], "crosses_this_far_from_the_axis_A": 0.7, "higher_paths_tops_eV": [1.16]}, "structures": {"about": "Cartesian positions in Å, from r²SCAN+rVV10, of the guest and of 24 of the sheet's atoms about its way.", "cell": [[13.253, 0.0, 0.0], [0.0, 19.338, 0.0], [0.0, 0.0, 14.0]], "empty": ["N -3.33 2.40 -0.68", "B -2.83 1.11 -0.91", "N -1.46 0.71 -0.86", "N 0.97 1.36 -0.62", "B -0.44 1.68 -0.63", "B -0.01 4.13 -0.19", "N -0.94 3.06 -0.43", "B -2.35 3.40 -0.40", "B 1.88 2.52 -0.53", "B 3.79 -1.11 -0.91", "B -2.35 -3.40 -0.40", "N -0.94 -3.06 -0.43", "N 2.93 0.00 -1.04", "B -0.01 -4.13 -0.19", "N -1.46 -0.71 -0.86", "B -0.44 -1.68 -0.63", "N 0.97 -1.36 -0.62", "B 1.54 0.00 -0.78", "N 1.41 -3.86 -0.24", "B 1.88 -2.52 -0.53", "N 3.30 -2.40 -0.68", "N -3.33 -2.40 -0.68", "B -2.83 -1.11 -0.91", "N -3.70 0.00 -1.04"], "landing_from_above": ["Cr 0.98 -0.94 1.89", "N -3.33 2.39 -0.63", "B -2.84 1.11 -0.89", "N -1.46 0.72 -0.86", "N 0.97 1.37 -0.61", "B -0.45 1.69 -0.61", "B -0.01 4.13 -0.14", "N -0.94 3.06 -0.39", "B -2.35 3.40 -0.35", "B 1.88 2.53 -0.50", "B 3.79 -1.10 -0.94", "B -2.35 -3.41 -0.45", "N -0.94 -3.06 -0.48", "N 2.93 0.01 -1.06", "B -0.01 -4.14 -0.23", "N -1.46 -0.71 -0.89", "B -0.45 -1.68 -0.66", "N 0.97 -1.36 -0.63", "B 1.54 0.01 -0.78", "N 1.41 -3.86 -0.29", "B 1.88 -2.53 -0.57", "N 3.30 -2.40 -0.73", "N -3.33 -2.40 -0.72", "B -2.84 -1.10 -0.94", "N -3.70 0.01 -1.04"], "landing_from_below": ["Cr 1.92 -0.01 -3.42", "N -3.33 2.40 -0.68", "B -2.83 1.11 -0.91", "N -1.46 0.71 -0.86", "N 0.97 1.36 -0.62", "B -0.45 1.68 -0.63", "B -0.01 4.13 -0.18", "N -0.94 3.06 -0.43", "B -2.35 3.40 -0.40", "B 1.88 2.52 -0.53", "B 3.80 -1.11 -0.93", "B -2.35 -3.40 -0.40", "N -0.94 -3.06 -0.43", "N 2.93 0.00 -1.09", "B -0.01 -4.13 -0.18", "N -1.46 -0.71 -0.86", "B -0.45 -1.68 -0.63", "N 0.97 -1.36 -0.62", "B 1.52 0.00 -0.82", "N 1.41 -3.85 -0.24", "B 1.88 -2.52 -0.53", "N 3.30 -2.39 -0.68", "N -3.33 -2.40 -0.68", "B -2.83 -1.11 -0.91", "N -3.70 0.00 -1.04"], "deepest_minimum": ["Cr -0.85 -0.03 -3.05", "N -3.31 2.36 -0.68", "B -2.81 1.20 -1.37", "N -1.46 1.27 -1.88", "N 0.91 1.40 -0.92", "B -0.49 1.89 -1.05", "B 0.00 4.14 -0.10", "N -0.94 3.10 -0.39", "B -2.36 3.39 -0.34", "B 1.85 2.53 -0.65", "B 3.78 -1.11 -0.96", "B -2.36 -3.38 -0.27", "N -0.94 -3.10 -0.33", "N 2.91 0.00 -1.13", "B 0.00 -4.13 -0.03", "N -1.46 -1.29 -1.85", "B -0.49 -1.89 -1.01", "N 0.91 -1.41 -0.88", "B 1.47 0.00 -1.01", "N 1.40 -3.85 -0.20", "B 1.85 -2.53 -0.60", "N 3.29 -2.40 -0.71", "N -3.31 -2.36 -0.63", "B -2.81 -1.22 -1.34", "N -3.62 -0.01 -1.38"], "top_of_the_path": ["Cr -1.09 -0.60 1.34", "N -3.32 2.35 -0.21", "B -2.81 1.06 -0.35", "N -1.43 0.74 -0.15", "N 0.95 1.39 -0.59", "B -0.44 1.74 -0.36", "B 0.00 4.18 -0.11", "N -0.94 3.10 -0.25", "B -2.35 3.40 -0.12", "B 1.87 2.55 -0.51", "B 3.78 -1.09 -0.89", "B -2.36 -3.47 -0.75", "N -0.93 -3.17 -0.78", "N 2.92 0.02 -1.00", "B 0.00 -4.21 -0.45", "N -1.44 -0.83 -1.15", "B -0.44 -1.79 -0.90", "N 0.95 -1.39 -0.74", "B 1.51 0.01 -0.79", "N 1.41 -3.89 -0.43", "B 1.87 -2.54 -0.64", "N 3.30 -2.39 -0.72", "N -3.34 -2.44 -0.99", "B -2.82 -1.12 -1.02", "N -3.66 -0.01 -0.72"]}, "run_times": ["relaxation with r²SCAN+rVV10 in our DFT code (2 atoms): 4 s on 8 vCPUs (AMD EPYC).", "starting structures, relaxed by the learned potential PET-MAD-S 1.6 (96 atoms): 104 s on 4 vCPUs (AMD EPYC).", "relaxation with r²SCAN+rVV10 in our DFT code (96 atoms): 42 s on 16 vCPUs (AMD EPYC).", "r²SCAN+rVV10 relaxations in our DFT code, with searches for lower electronic states, 23 runs (96 to 97 atoms): 32 to 1,193 s each on 16 vCPUs (AMD EPYC, AMD EPYC 9755, Intel Xeon).", "a search for resting places and paths, by the learned potential PET-MAD-S 1.6 (97 atoms): 2,367 s on 8 vCPUs (AMD EPYC).", "r²SCAN+rVV10 climbing elastic band in our DFT code, with a search for lower electronic states at its top, 11 runs (97 atoms): 797 to 3,726 s each on 16 vCPUs (AMD EPYC, Intel Xeon).", "single points in our DFT code, with searches for lower electronic states, by r²SCAN+rVV10, rev-vdW-DF2, RPBE, 6 runs (1 to 97 atoms): 37 to 474 s each on 16 vCPUs (AMD EPYC, Intel Xeon).", "HSE06+rVV10 single point in our DFT code, started from r²SCAN+rVV10's, with searches for lower electronic states, 5 runs (1 to 97 atoms): 13 to 32 s each on one H100.", "single points in our DFT code, with searches for lower electronic states, by r²SCAN+rVV10 (96 atoms): 123 s on 16 vCPUs (Intel Xeon).", "HSE06+rVV10 single point in our DFT code, started from r²SCAN+rVV10's, with searches for lower electronic states (96 atoms): 18 s on one H200.", "r²SCAN+rVV10 relaxation of the solid metal in our DFT code (2 atoms): 12 s on 8 vCPUs (AMD EPYC)."]}